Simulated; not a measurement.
{"formula": "HfNi3Pt4", "space_group": "I4/mmm", "property": "plasma frequency and Fermi velocity", "method": {"name": "r²SCAN", "program": "The DFT code and BoltzTraP2 26.3.1", "known_error": "In our tests on 28 metals, its plasma frequencies missed the measured ones by 13% in the median and were mostly too high, most of all in the magnets Fe and FeSn, at 1.7 and 2.6 times the measured."}, "notes": ["BoltzTraP2 interpolated the bands from 1066 irreducible k-points. The sums over the Fermi surface are at 300 K, without spin–orbit coupling. The plasma frequency is Drude's, unscreened. All electrons are taken to have one mean free path λ, which isn't calculated. Correlations that make electrons heavier are left out.", "These are the figures of the magnetic order that is given, and can change much with that order.", "The remaining notes are on the crystal's structure and ground state.", "r²SCAN can give a metal moments that are too large, or that the real one lacks, and can choose the wrong order."], "caution": "The crystal's structure or ground state is in some doubt; see the notes after the results.", "structure": {"cell": {"a": 3.9, "c": 14.869}, "sites": [["Hf", "2a", 0, 0, 0], ["Ni", "2b", 0, 0, 0.5], ["Ni", "4e", 0, 0, 0.2531], ["Pt", "8g", 0, 0.5, 0.1305]], "relaxed_in": "r²SCAN", "starting_structure": "a calculated one from the Alexandria database"}, "values": {"plasma_frequency_eV": 3.28, "rms_fermi_velocity_1e5_m_per_s": 2.48, "resistivity_times_mean_free_path_1e-16_ohm_m2": 14.0, "lowest_plasma_frequency_eV": 2.71, "highest_plasma_frequency_eV": 3.52, "resistivity_times_mean_free_path_along_best_axis_1e-16_ohm_m2": 12.1, "resistivity_times_mean_free_path_along_worst_axis_1e-16_ohm_m2": 20.3, "spin_polarisation_of_current_percent": 13}, "ground_state": {"method": "r²SCAN", "program": "dft", "energy_above_hull_meV_per_atom": 94, "magnetic_order": "ferromagnetic", "kind_of_order_is_decided_in_this_method": false}, "notes_on_the_results": {"notes": ["The plasma frequency is 3.52 eV in the ab plane and 2.71 along c, with a root mean square of 3.28.", "The resistivity times λ is 12.1 × 10⁻¹⁶ Ω m² in the ab plane and 20.3 along c, with a harmonic mean of 14.0.", "The mean plasma frequency is 2.46 eV for the majority spin and 2.17 eV for the minority spin, which add in squares. In these sums the two spins have 0.18 and 0.76 states per eV and atom, with root-mean-square velocities of 4.26 and 1.82 × 10⁵ m/s. With one relaxation time, the current's spin polarisation is 13%, in favour of the majority spin.", "The remaining notes are on the crystal's structure and ground state.", "The magnetic order is undecided, since the lowest states are too close to rank with confidence."]}, "run_times": {"this_property": ["r²SCAN single point with band energies, 8 runs (8 atoms, 1,152 k-points, spin-polarised): from 15 s (bands at 87 k-points) to 37 s (bands at 320 k-points) on 16 vCPUs, summing to 3.3 min.", "BoltzTraP2, band interpolation and Boltzmann transport, 4 runs (8 atoms, 17 bands): from 12 s (87 irreducible k-points) to 26 s (1,066 irreducible k-points) on 4 vCPUs (AMD EPYC), summing to 69 s.", "Together these used 57 vCPU-minutes."]}}